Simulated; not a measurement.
{"formula": "C12N2Br2F8", "space_group": "P2_1/c", "property": "effective masses", "method": {"name": "r²SCAN+rVV10 without spin–orbit coupling or phonons, as the bare bands' conductivity masses, averaged over each edge's carriers at 300 K", "program": "The DFT code and BoltzTraP2 26.3.1"}, "notes": ["A carrier's mass is the harmonic mean over directions.", "The distance to the next band is the least at one k-point, among the states within 0.1 eV of the edge.", "A density-of-states mass gives the effective density of states at 300 K, and can lie under the conductivity mass where a band isn't parabolic.", "Spin–orbit coupling splits a degenerate valence top, and can make the holes' density-of-states mass lighter.", "Values are capped at 50 mₑ. A heavier mass is only rough, and the interpolation's noise can make it far too light.", "Coordinates of k are in the reciprocal axes of the conventional cell.", "The remaining notes are on the crystal's structure and ground state.", "In a crystal of molecules, the gap in r²SCAN+rVV10 was typically 35 to 45% narrower than by G₀W₀ in our tests."], "caution": "Some of these results are doubtful; see the notes after them.", "structure": {"cell": {"a": 10.051, "b": 7.543, "c": 8.601, "beta": 106.94}, "sites": [["C", "4e", 0.1179, 0.0269, 0.1944], ["C", "4e", 0.1593, 0.64, 0.7655], ["C", "4e", 0.1751, 0.176, 0.2882], ["C", "4e", 0.2513, 0.6544, 0.9198], ["C", "4e", 0.2686, 0.1611, 0.4409], ["C", "4e", 0.3081, 0.5046, 0.0088], ["N", "4e", 0.0271, 0.0663, 0.0428], ["Br", "4e", 0.4369, 0.5265, 0.2132], ["F", "4e", 0.1117, 0.7104, 0.188], ["F", "4e", 0.1389, 0.1625, 0.7295], ["F", "4e", 0.286, 0.6848, 0.4826], ["F", "4e", 0.3209, 0.192, 0.0219]], "relaxed_in": "r²SCAN+rVV10", "starting_structure": "a measured one from the Crystallography Open Database"}, "values": {"electron_mass_mₑ": 11, "electron_masses_by_direction_mₑ": {"at 6° from [101]": 4.7, "along b": 26, "at 3° from [10−1]": 32}, "electron_density_of_states_mass_mₑ": 9.6, "effective_density_of_conduction_states_at_300_K_per_cm3": 7.4e+20, "conduction_bottom_at": "Γ", "distance_to_the_next_conduction_band_eV": 0.0, "hole_mass_mₑ": "over 50", "hole_masses_by_direction_mₑ": {"along b": 39, "at 5° from the normal to the ab plane": "over 50", "at 5° from a": "over 50"}, "hole_density_of_states_mass_mₑ": 27, "effective_density_of_valence_states_at_300_K_per_cm3": 3.6e+21, "valence_top_at": "zone-boundary point k = (0.5, 0.5, 0)", "distance_to_the_next_valence_band_eV": 0.0}, "ground_state": {"method": "r²SCAN+rVV10", "program": "dft", "energy_above_hull_meV_per_atom": 355, "magnetic_order": "none"}, "notes_on_the_results": {"notes": ["Holes, whose edge lies at the zone-boundary point k = (0.5, 0.5, 0): 39.0 mₑ along b, 280 at 5° from the normal to the ab plane and 820 at 5° from a, with a harmonic mean of 98. Their density-of-states mass, with all bands and valleys, is 27.3 mₑ. Two bands meet at the edge, to within 5 meV.", "HSE06 puts the valence top at zone-boundary point k = (0.5, 0, 0), so the holes' masses may differ from these."], "on_the_method": {"known_error": "We have no test on crystals of molecules or on bands as narrow as its electrons' and holes', whose masses depend strongly on the functional, and whose real carriers often hop as small polarons."}}, "run_times": {"this_property": ["r²SCAN+rVV10 single point with band energies, 6 runs (48 atoms, 18 k-points): from 8 s (bands at 32 k-points) to 2.9 min (bands at 320 k-points) on 16 vCPUs, summing to 7.1 min.", "BoltzTraP2, band interpolation and Boltzmann transport (48 atoms, 8 bands, 449 irreducible k-points): 3 s on 4 vCPUs (Intel Xeon).", "Together these used 1.9 vCPU-hours."]}}